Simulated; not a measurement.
{"formula": "BaFe4Sb2O12", "space_group": "I4/m", "property": "orbital make-up of the electronic states", "method": {"name": "r²SCAN+U (U = 2.5 eV on Fe), with Löwdin's projections of the states", "program": "our DFT code", "known_error": "In our tests on eleven compounds of Cr to Ni, VASP's U, which acts on other orbitals than our DFT code's, gave the d states 1 to 9 points more of the valence edge, in one made the lowest empty state another band's, and moved the d states' centre up by up to 0.4 eV and the anion's p down by up to 0.6 in the five where those were compared, while another choice of orbitals often changes a share by 10 to 60% of itself."}, "notes": ["Our DFT code projects the states on free atoms' orbitals, made orthogonal by Löwdin's method, and our own script averages over energy, so counts and shares are approximate.", "A shell's centre is the mean energy of the middle 80% of its filled states, over all its element's atoms, and its marks are the means around their 10% and 90% points. Its count includes its share of the bonds, so a formally empty shell has one too.", "What a shell has below the lowest energy that is counted, as in the 2s bands of N, O and F, is left out, so its count can be short.", "Energies are from the valence-band top, and states are counted down to −12 eV, or −17 for Ba 5p and Sb 5s. A shell may have gaps between its marks, so its centre is a mean and needn't be a level. Weight in a distant band can pull a mark far out, and the centre too.", "The U lowers the filled states of the shell that it acts on and raises the empty ones, so these figures depend on its size.", "The shares of the highest filled and the lowest empty state are means over any states that are degenerate with them. Those within 0.3 eV can differ, since a flatter band nearby can outweigh that state.", "The rest of the states lies in shells that aren't named, such as most elements' outer s, or in no orbital, as between the atoms. Most metals' empty p shells aren't projected on, so their neighbours' counts and shares take in part of that weight.", "The empty d shell of Ba is projected on for the shares, and not for the counts.", "The d shell of Ba is wide enough to take in part of the neighbours' states, so its weight in the filled states can be too high.", "These states are calculated without spin–orbit coupling, which would split Ba 5p and Sb 5p.", "The remaining notes are on the crystal's structure and ground state.", "In our tests on oxides, the gap in r²SCAN with a U missed measured ones by 0.5 eV on average, and was about as often too wide as too narrow.", "r²SCAN+U can choose the wrong magnetic order, or give one to a crystal that really has none."], "values": {"filled_shells": {"Ba 5p": {"electrons_per_atom": 5.9, "centre_eV": -11.19, "lower_mark_eV": -11.4, "upper_mark_eV": -11.0}, "Fe 3d": {"electrons_per_atom": 5.6, "centre_eV": -5.57, "lower_mark_eV": -6.8, "upper_mark_eV": -1.7}, "Sb 5s": {"electrons_per_atom": 0.7, "centre_eV": -8.04, "lower_mark_eV": -8.4, "upper_mark_eV": -5.5}, "Sb 5p": {"electrons_per_atom": 1.0, "centre_eV": -4.75, "lower_mark_eV": -6.7, "upper_mark_eV": -2.6}, "O 2p": {"electrons_per_atom": 5.2, "centre_eV": -2.66, "lower_mark_eV": -5.9, "upper_mark_eV": -0.7}}, "shares_within_0.3_eV_of_the_valence_band_top_percent": {"O 2p": 79, "Fe 3d": 17, "Ba 5d": 1, "the rest": 3}, "shares_within_0.3_eV_of_the_conduction_band_bottom_percent": {"Fe 3d": 89, "O 2p": 6, "Sb 5s": 3, "the rest": 2}, "shares_of_the_highest_filled_state_percent": {"O 2p": 82, "Fe 3d": 15, "the rest": 2}, "shares_of_the_lowest_empty_state_percent": {"Fe 3d": 85, "O 2p": 7, "Sb 5s": 5, "Ba 5d": 1, "the rest": 2}}, "structure": {"cell": {"a": 10.194, "c": 9.174}, "sites": [["Ba", "4e", 0, 0, 0.2219], ["Fe", "16i", 0.1482, 0.3374, 0.1657], ["Sb", "8h", 0.1684, 0.652, 0], ["O", "8h", 0.1535, 0.1965, 0], ["O", "8h", 0.1585, 0.4609, 0], ["O", "16i", 0.0427, 0.67, 0.165], ["O", "16i", 0.1523, 0.2011, 0.3371]], "relaxed_in": "r²SCAN+U (U = 2.5 eV on Fe)", "starting_structure": "a guess, made by putting other elements into another crystal's structure, and relaxing or resizing it with learned potentials"}, "ground_state": {"method": "r²SCAN+U", "program": "our DFT code", "energy_above_hull_meV_per_atom": 11, "magnetic_order": "antiferromagnetic"}, "notes_on_the_results": {"notes": ["The highest energy at which Ba 5p holds most of the states is −11.08 eV, and the next band begins 2.60 eV above that."]}, "run_times": {"this_property": ["Our DFT code, r²SCAN+U single point with density of states, 2 runs (38 atoms, 4×4×4 k-mesh, 8×8×8 k-mesh for the density of states, spin-polarised): 5.5 to 5.7 min each on 16 vCPUs (AMD EPYC).", "Of these, the runs added for the analysis of the shells (methods run: r²SCAN+U) used 87 vCPU-minutes.", "Of these, the runs added for the analysis of the band edges (methods run: r²SCAN+U) used 91 vCPU-minutes.", "A calculation may also rest on runs that weren't added for it."]}}